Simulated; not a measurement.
{"formula": "CoFeCrO4", "space_group": "Imma", "property": "orbital make-up of the electronic states", "method": {"name": "r²SCAN+U (U = 2.3 eV on Co, 2.5 eV on Fe and 1 eV on Cr), with Löwdin's projections of the states", "program": "our DFT code", "known_error": "In our tests on eleven compounds of Cr to Ni, VASP's U, which acts on other orbitals than our DFT code's, gave the d states 1 to 9 points more of the valence edge, in one made the lowest empty state another band's, and moved the d states' centre up by up to 0.4 eV and the anion's p down by up to 0.6 in the five where those were compared, while another choice of orbitals often changes a share by 10 to 60% of itself."}, "notes": ["Our DFT code projects the states on free atoms' orbitals, made orthogonal by Löwdin's method, and our own script averages over energy, so counts and shares are approximate.", "A shell's centre is the mean energy of the middle 80% of its filled states, over all its element's atoms, and its marks are the means around their 10% and 90% points. Its count includes its share of the bonds, so a formally empty shell has one too.", "What a shell has below the lowest energy that is counted, as in the 2s bands of N, O and F, is left out, so its count can be short.", "Energies are from the valence-band top, and states are counted down to −12 eV. A shell may have gaps between its marks, so its centre is a mean and needn't be a level. Weight in a distant band can pull a mark far out, and the centre too.", "The U lowers the filled states of the shell that it acts on and raises the empty ones, so these figures depend on its size.", "The shares of the highest filled and the lowest empty state are means over any states that are degenerate with them. Those within 0.3 eV can differ, since a flatter band nearby can outweigh that state.", "The rest of the states lies in shells that aren't named, such as most elements' outer s, or in no orbital, as between the atoms. Most metals' empty p shells aren't projected on, so their neighbours' counts and shares take in part of that weight.", "The remaining notes are on the crystal's structure and ground state.", "In our tests on oxides, the gap in r²SCAN with a U missed measured ones by 0.5 eV on average, and was about as often too wide as too narrow.", "r²SCAN+U can choose the wrong magnetic order, or give one to a crystal that really has none."], "caution": "The crystal's structure or ground state is in some doubt; see the notes after the results.", "structure": {"cell": {"a": 5.852, "b": 5.922, "c": 8.415}, "sites": [["Co", "4c", 0.25, 0.25, 0.25], ["Fe", "4e", 0, 0.25, 0.6331], ["Cr", "4a", 0, 0, 0], ["O", "8h", 0, 0.0067, 0.2355], ["O", "8i", 0.23, 0.25, -0.0006]], "relaxed_in": "r²SCAN+U (U = 2.3 eV on Co, 2.5 eV on Fe and 1 eV on Cr)", "starting_structure": "a calculated one from the Materials Project"}, "values": {"filled_shells": {"Co 3d": {"electrons_per_atom": 7.2, "centre_eV": -2.7, "lower_mark_eV": -5.7, "upper_mark_eV": -0.5}, "Fe 3d": {"electrons_per_atom": 5.8, "centre_eV": -5.92, "lower_mark_eV": -7.3, "upper_mark_eV": -2.0}, "Cr 3d": {"electrons_per_atom": 4.1, "centre_eV": -2.51, "lower_mark_eV": -5.9, "upper_mark_eV": -0.6}, "O 2p": {"electrons_per_atom": 5.1, "centre_eV": -3.88, "lower_mark_eV": -6.4, "upper_mark_eV": -1.4}}, "shares_within_0.3_eV_of_the_valence_band_top_percent": {"O 2p": 41, "Co 3d": 37, "Cr 3d": 14, "Fe 3d": 6, "the rest": 2}, "shares_within_0.3_eV_of_the_conduction_band_bottom_percent": {"Fe 3d": 75, "Cr 3d": 12, "O 2p": 8, "the rest": 5}, "shares_of_the_highest_filled_state_percent": {"O 2p": 56, "Co 3d": 21, "Cr 3d": 15, "Fe 3d": 7, "the rest": 2}, "shares_of_the_lowest_empty_state_percent": {"Fe 3d": 74, "Cr 3d": 19, "the rest": 7}, "other_spins_edge_below_the_valence_band_top_eV": 0.08, "other_spins_edge_above_the_conduction_band_bottom_eV": 0.57, "top_and_bottom_have_opposite_spins": false}, "ground_state": {"method": "r²SCAN+U", "program": "our DFT code", "energy_above_hull_meV_per_atom": 15, "magnetic_order": "ferrimagnetic"}, "notes_on_the_results": {"notes": ["The remaining notes are on the crystal's structure and ground state.", "Another structure of this formula, one from OQMD in space group P4_122, lies 7 meV per atom below the crystal.", "The electrons with a U may settle in several states, and this is the lowest that a search found in this cell."]}, "run_times": {"this_property": ["Our DFT code, r²SCAN+U single point with density of states (14 atoms, 6×6×6 k-mesh, 13×13×13 k-mesh for the density of states, spin-polarised): 57 s on 16 vCPUs (AMD EPYC)."]}}